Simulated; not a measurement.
{"formula": "ScMo2B2", "space_group": "P4/mbm", "property": "optical response and colour of a metal", "method": {"name": "r²SCAN", "program": "dft", "known_error": "In our tests on 21 metals, its reflectance near 633 nm missed the measured one by 4 percentage points in the median, but by 19 to 28 in copper, TiN and AuAl₂, and in an earlier test by 38 in VN."}, "notes": ["The spectrum is that of independent particles, without local fields or spin–orbit coupling. The free electrons' damping isn't calculated, but taken as 0.1 eV. The transitions between bands are smeared by 0.1 eV, and their lifetimes, which would smooth peaks and dips, are left out.", "A reflectance is a flat surface's at normal incidence, and the colour is that of its mirror reflection in daylight. They and ε are means over polarisations. The film is free-standing and has that mean ε, and the sunlight is AM1.5G. The sphere is far smaller than the wavelength, and a value for a range is a mean over photon energy.", "The lowest plasmon is taken as the first energy at which ε₁ rises through zero with an ε₂ under 2, or under 5 if that zero is sharp. The strongest peak of energy loss can lie far higher. Over 8 eV ε₁ often grazes zero, so the plasmon can be many eV wide, and another zero could have counted. Its energy hasn't been tested against measurement."], "structure": {"cell": {"a": 6.103, "c": 3.191}, "sites": [["Sc", "2a", 0, 0, 0], ["Mo", "4h", 0.1719, 0.6719, 0.5], ["B", "4g", 0.3938, 0.8938, 0]], "relaxed_in": "r²SCAN", "starting_structure": "a calculated one from the Alexandria database"}, "values": {"unscreened_plasma_energy_of_free_electrons_eV": 4.05, "least_unscreened_plasma_energy_over_polarisations_eV": 3.5, "polarisation_of_plasmon_and_onset": "along c", "lowest_plasmon_eV": 22.0, "interband_onset_eV": null, "reflectance_percent": {"450 nm": 52, "550 nm": 55, "633 nm": 55, "650 nm": 55}, "permittivity_at_633_nm": {"ε1": 8.9, "ε2": 31}, "interband_ε2": {"0.5 eV": 32, "0.75 eV": 24, "1 eV": 21, "1.25 eV": 17, "1.5 eV": 20, "2 eV": 30, "3 eV": 20, "5 eV": 12}, "colour_CIELAB": {"L*": 79, "a*": 0, "b*": 3, "C*": 3}, "sunlight_absorbed_by_an_opaque_piece_percent": 45, "daylight_through_a_10_nm_film_percent": 17, "width_of_hyperbolic_range_eV": 0.0, "absorption_of_a_small_sphere_in_water_um2_per_um3": {"400 to 700 nm": 9.4, "700 to 1350 nm": 4.1}, "mean_interband_ε2_from_800_to_2500_nm": 22}, "ground_state": {"method": "r²SCAN", "program": "dft", "energy_above_hull_meV_per_atom": 82, "magnetic_order": "none"}, "notes_on_the_results": {"notes": ["The free electrons' plasma energy is 4.05 eV (3.5 across c and 5.0 along c). The plasmon is given for light polarised along c, where the crystal conducts best. That polarisation's ε₁ first rises through zero at 1.45 eV, but with an ε₂ of 9.8 that is too damped to count as a plasmon. The lowest zero that is sharp, or has little loss, is the plasmon at 22.00 eV.", "Up to 8 eV, the mean ε₂ of the transitions between bands has local peaks of 34 at 0.6 eV and 34 at 1.8 eV. For light polarised along c, the ε₂ of the transitions between bands is already over 1 at 0.3 eV, the lowest energy that is looked at, so no onset is given. A clear window, in which it stays under 1 just above the plasmon, is looked for only where the plasmon lies under 5 eV.", "At 633 nm, by axis, ε is 8.2 + 39i across c and 10 + 13i along c. Depending on the polarisation, it reflects 61% across c and 42% along c, a contrast of 20 points by the unrounded values.", "Between 0.5 and 5 eV, a small sphere of it in water absorbs with its most prominent peak at 1.44 eV, where its cross-section for each volume is 6.1 μm² per μm³ and ε is −0.59 + 9.9i for the polarisation that absorbs most. By 5 eV that cross-section has risen further, to 42. The sphere's plasmon needs ε₁ near −3.5 and a small ε₂.", "From 0.58 eV to 1.45 eV, ε₁ is negative for one polarisation and positive for another, and that is the widest of several such stretches. But to count as hyperbolic it has to be larger in size than ε₂ in both, and no such range is 0.05 eV wide. Within that stretch it comes nearest at 0.83 eV, where ε is 12 + 17i across c and −23 + 33i along c."]}, "run_times": {"this_property": ["r²SCAN single point with independent-particle optics (10 atoms, 504 k-points, 252-point k-mesh for the optics, 115 bands, k·p interpolation between the k-points): 31 s on 4 vCPUs (AMD EPYC)."]}}